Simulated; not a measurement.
{"formula": "K2LaAcO4", "space_group": "P2/m", "property": "relaxed structure and formation energy", "method": {"name": "r²SCAN", "program": "dft", "known_error": "On oxides and halides in our tests, it missed measured formation enthalpies by 0.07 eV per atom and volumes by 1% on average."}, "notes": ["A learned potential took the relaxation's first steps, and DFT finished it. No distortion of lower symmetry was looked for, except any that an order of spins or orbitals brings, so the crystal may be unstable against one.", "The values with spin–orbit coupling rest on a further run, with no atom moved. All the others leave it out.", "The hull is built from a list of measured and predicted phases of these elements, in the same method. Most of those were relaxed by a learned potential and then loosely by DFT, which in a few left the potential's cell as it was.", "A label such as K1 counts that element's sites, in the structure's order.", "The formation energy is relative to bcc K, double hcp La, fcc Ac and O₂ molecules.", "Our list of phases has no other structure of this formula, so none was compared.", "Actinium has no stable isotope, so this crystal is radioactive.", "The gap in r²SCAN is typically 20 to 30% too narrow, by our tests.", "With spin–orbit coupling a gap in r²SCAN is usually too narrow, so it needn't be nearer the real one than the gap without."], "structure": {"cell": {"a": 6.56, "b": 3.785, "c": 6.614, "beta": 109.29}, "sites": [["K", "1a", 0, 0, 0], ["K", "1e", 0.5, 0.5, 0], ["La", "1f", 0, 0.5, 0.5], ["Ac", "1g", 0.5, 0, 0.5], ["O", "2m", 0.2252, 0, 0.6943], ["O", "2n", 0.2606, 0.5, 0.3035]], "relaxed_in": "r²SCAN", "before_relaxation": {"source": "a calculated one from the Alexandria database", "space_group": "P2/m", "cell": {"a": 6.584, "b": 3.798, "c": 6.694, "beta": 109.16}, "sites": [["K", "1a", 0, 0, 0], ["K", "1e", 0.5, 0.5, 0], ["La", "1f", 0, 0.5, 0.5], ["Ac", "1g", 0.5, 0, 0.5], ["O", "2m", 0.2247, 0, 0.6915], ["O", "2n", 0.2617, 0.5, 0.3057]]}}, "values": {"formation_energy_eV_per_atom": -2.815, "energy_above_hull_meV_per_atom": 5, "cohesive_energy_eV_per_atom": 5.38, "band_gap_eV": 3.93, "gap_is_direct": false, "least_direct_gap_eV": 4.02, "density_g_per_cm3": 5.44, "volume_Å3_per_atom": 19.37, "magnetic_order": "none", "formation_energy_with_spin_orbit_eV_per_atom": -2.815, "band_gap_with_spin_orbit_eV": 3.7, "least_direct_gap_with_spin_orbit_eV": 3.77, "dimensions_of_bonding": 3, "is_polar": false, "nearest_neighbours_Å": {"La–O": 2.47, "Ac–O": 2.53, "K–O": 2.87}, "neighbours": {"K1": "6 O at 2.87 Å [KO₆ octahedron, angles 80 to 100°]", "K2": "6 O (4 at 2.92 and 2 at 2.93 Å) [KO₆ octahedron, angles 81 to 99°]", "La": "6 O (2 at 2.47 and 4 at 2.48 Å) [LaO₆ octahedron, angles 81 to 99°]", "Ac": "6 O (4 at 2.53 and 2 at 2.54 Å) [AcO₆ octahedron, angles 81 to 99°]", "O1": "2 La at 2.48 Å, 1 Ac at 2.54 Å and 3 K (1 at 2.87 and 2 at 2.92 Å)", "O2": "1 La at 2.47 Å, 2 Ac at 2.53 Å and 3 K (2 at 2.87 and 1 at 2.93 Å)"}, "shortest_distances_of_other_pairs_Å": {"K–K": 3.78, "La–La": 3.78, "Ac–Ac": 3.78, "La–Ac": 3.79, "K–La": 3.81, "K–Ac": 3.81}, "lowest_mixture_of_other_formulas": [{"formula": "KAcO2", "space_group": "R-3m", "share_of_atoms": 0.5, "formation_energy_eV_per_atom": -2.775, "structure_is_by_analogy": true}, {"formula": "KLaO2", "space_group": "R-3m", "share_of_atoms": 0.5, "formation_energy_eV_per_atom": -2.865, "structure_is_from": "the Materials Project"}], "energy_above_that_mixture_meV_per_atom": 5}, "notes_on_the_results": {"notes": ["Through its 6 O, La shares edges with 2 La and 4 Ac. Through its 6 O, Ac shares edges with 4 La and 2 Ac. That count leaves out K.", "No moments survive from a start with parallel spins.", "The band gap is indirect, from the zone-boundary point k = (0.5, 0.5, −0.5) to Γ. The least direct gap lies at the zone-boundary point k = (0.5, 0.5, −0.5). Here k is in the reciprocal axes of the conventional cell."]}, "run_times": {"relaxation_and_ground_state": ["The learned potential PET-MAD, first guess at the structure, which DFT may not use (8 atoms): 14 s on 4 vCPUs (Intel Xeon).", "r²SCAN single point, 3 runs (8 atoms): from 5 s (36 k-points) to 21 s (54 k-points, spin-polarised) on 4 vCPUs (Intel Xeon), summing to 43 s.", "r²SCAN relaxation (8 atoms, 54 k-points, 6 steps): 42 s on 4 vCPUs (Intel Xeon).", "r²SCAN single point with band energies, 2 runs (8 atoms, 54 k-points): 10 s (bands at 29 k-points) and 14 s (bands at 136 k-points) on 4 vCPUs (Intel Xeon).", "r²SCAN+SOC single point with band energies (8 atoms, 36 k-points, bands at 12 k-points): 32 s on 4 vCPUs (Intel Xeon).", "r²SCAN+SOC single point with band energies (8 atoms, 36 k-points, with a search for the band edges over many further k-points): 65 s on 16 vCPUs (AMD EPYC).", "Together these used 28 vCPU-minutes."]}}